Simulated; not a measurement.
{"step": "CHC(O)CHC(C)O* + O* → CC(O)CHC(C)O* + OH*", "face": "Mo(111)", "about": "Part of a network of reactions for the thermal atomic layer deposition of Mo on itself. The slab was cut from the crystal at rev-vdW-DF2's lattice (a = 3.149 Å), and is 9.7 Å thick, with its lowest 50% of atoms held. In rev-vdW-DF2 its surface energy is 8% above that of the lowest face that was tried, (110). In rev-vdW-DF2's tests of this slab with Cl, CO and an adatom, a finer k-mesh than the energies' moved an energy of adsorption by up to 0.03 eV (1.5%), a wider cell (where the site was the same) by 0.010 eV (0.6%), and more held layers by 0.06 eV (3.7%), where the percentages are of those energies' mean size.", "method": "Plane-wave PAW DFT in our DFT code. rev-vdW-DF2 made the structures and vibrations, from starts that learned potentials proposed, and r²SCAN+rVV10, optB88-vdW and RPBE are single points on those structures. optB88-vdW is close kin to rev-vdW-DF2, so their agreement shows little, and RPBE has no dispersion, so it binds large fragments too weakly. A star marks what is adsorbed. Each fragment is alone in its cell on a clean face, where a film that grows is crowded and rough. Energies are electronic, with no zero-point energy unless they say so. The slab is Mo84, with its lowest 42 atoms held, in a cell of 1.20 nm² by 25 Å, with a dipole correction. Its k-mesh is 2×2 shifted for structures and 3×3 shifted for energies, which are extrapolated from a Gaussian smearing of 0.2 eV. Each energy had a search for lower electronic states. rev-vdW-DF2's also tested for a magnet, and the other methods have spin only where it found one. Wavenumbers are with the slab held still, so by the reduced mass the stretch of a bond to one of its atoms is too low, by up to about half where that atom is much the lighter. Reactants and products are each at their lowest found, and apart, from runs that aren't among those timed here. Atoms count as bonded within 1.22 times the sum of their covalent radii plus 0.1 Å, and hollows of different stacking aren't told apart.", "search": "The learned potential PET-MAD began 18 scans and 40 guesses with the bonds half made, and refined the lowest, which it also tried at 24 other places. Another learned potential climbed from 32 copies of the lowest tops. DFT tried 3 of the lowest paths, and a lower one may exist. Moves between sites and conformers are taken to be faster than the step. One calculator jumped between all these structures, which is the likely cause of any warning on its trajectory's energy.", "known_errors": ["Against 15 barriers of small molecules on Ru, Rh, Ir and NiAl, derived from measurements (three are those of functionals that match molecular beams, one of them RPBE), the mean absolute error was 0.41 eV (46% of the mean size) in rev-vdW-DF2, 0.50 (55%) in r²SCAN+rVV10, 0.35 (39%) in optB88-vdW and 0.16 (18%) in RPBE. On average rev-vdW-DF2 put the 7 from the gas 0.56 eV (77%) too low, the 5 splittings on the surface 0.29 eV (31%) too low and the 3 recombinations 0.28 eV (22%) too high. In rev-vdW-DF2, 29 differences between them of over 0.2 eV (0.87 on average) were 58% off, and 86% had the right sign. So rev-vdW-DF2 missed our pass mark (0.2 eV and 25%, with differences under 50% off and 85% right in sign). RPBE met it. Trends between faces are barely tested. No measured case had a halogen, a precursor or a large ligand, or was on Mo or a silicide.", "A random 162 steps were searched again on PET-MAD alone, about three times as hard and from another seed. In rev-vdW-DF2 its top was over 0.1 eV lower (about 14% of a typical barrier) in 24, and that much higher in 11. Only 10 of the lower ones were converged saddles that lead to the products, and those were at most 0.5 eV lower.", "As a test of the program alone, VASP made r²SCAN+rVV10 single points on the same structures for 1099 steps of smaller fragments without spin. Its barriers differed from our DFT code's by a mean 0.004 eV (0.6% of their mean size), and by at most 0.03."], "outcome": "The top is a saddle that was converged on DFT's forces, with a negative curvature along its mode. DFT relaxations from its two sides gave the structures before and after it. Those could stop at 0.05 eV/Å, so either may be a shelf and no true minimum.", "top_above_the_reactants_eV": {"rev-vdW-DF2": 1.18, "r²SCAN+rVV10": 1.23, "optB88-vdW": 1.22, "RPBE": 1.08, "range": "0.15 eV, 13% of their mean size (0.05 eV without RPBE)"}, "reaction_energy_eV": {"rev-vdW-DF2": 0.72, "r²SCAN+rVV10": 0.71, "optB88-vdW": 0.79, "RPBE": 0.68, "range": "0.11 eV, 15% of their mean size (0.08 eV without RPBE)", "signs": "agree"}, "rates": {"about": "By transition-state theory, at kT/h over the highest in free energy of the top and the two sides, with no tunnelling, diffusion or count of equivalent paths. Where two fragments meet, a constant is per site, and is to be multiplied by both coverages. The adsorbate's atoms vibrate harmonically on a rigid slab, with imaginary modes and those under 50 cm⁻¹ raised to that, which understates the entropy of what is loosely bound.", "°C": [200, 300, 400], "forward": {"rev-vdW-DF2_zero_point_change_to_the_top_eV": -0.13, "rev-vdW-DF2_prefactor_over_the_top_at_300_°C_per_s": "9.9e+12", "log10_rate_constant_per_s": {"rev-vdW-DF2": [1.8, 3.8, 5.2], "r²SCAN+rVV10": [1.2, 3.3, 4.8], "optB88-vdW": [1.4, 3.5, 4.9], "RPBE": [2.9, 4.7, 6.0], "range": [1.7, 1.4, 1.2], "range_without_RPBE": [0.6, 0.5, 0.4]}}, "backward": {"rev-vdW-DF2_zero_point_change_to_the_top_eV": -0.12, "rev-vdW-DF2_prefactor_over_the_top_at_300_°C_per_s": "3.6e+12", "log10_rate_constant_per_s": {"rev-vdW-DF2": [8.9, 9.5, 10.0], "r²SCAN+rVV10": [8.2, 9.0, 9.5], "optB88-vdW": [9.2, 9.8, 10.2], "RPBE": [9.6, 10.1, 10.5], "range": [1.4, 1.1, 1.0], "range_without_RPBE": [1.0, 0.8, 0.7]}}}, "in_rev-vdW-DF2": {"apart": {"CHC(O)CHC(C)O*": "C to 4 Mo; C to 2 Mo (×3); O to 2 Mo; C to 1 Mo; O to 1 Mo", "O*": "O to 4 Mo", "CC(O)CHC(C)O*": "C to 4 Mo (×2); C to 1 Mo (×3); O to 2 Mo (×2)", "OH*": "O to 2 Mo"}, "along_the_path": {"before": {"eV_against_the_top_on_the_structures_mesh": -1.1, "parting_C7–H8_Å": 1.12, "forming_H8–O10_Å": 2.65, "bonded": "C to 4 Mo; C to 2 Mo (×2); O to 2 Mo (×2); C to 1 Mo; C to 3 Mo; O to 1 Mo"}, "top": {"eV_against_the_top_on_the_structures_mesh": 0.0, "parting_C7–H8_Å": 1.53, "forming_H8–O10_Å": 1.23, "bonded": "C to 4 Mo; C to 2 Mo (×2); O to 2 Mo (×2); C to 1 Mo; C to 3 Mo; O to 1 Mo"}, "after": {"eV_against_the_top_on_the_structures_mesh": -0.36, "parting_C7–H8_Å": 3.53, "forming_H8–O10_Å": 0.98, "bonded": "C to 4 Mo; C to 2 Mo (×3); O to 2 Mo (×2); C to 1 Mo; O to 1 Mo"}}, "at_the_top": {"bonds_to_the_slab_Å": {"C1–Mo(s)": [2.13, 2.17, 2.22, 2.34], "C2–Mo(s)": [2.64, 2.66], "O3–Mo(s)": [2.15, 2.2], "C4–Mo(s)": [2.24], "C6–Mo(s)": [2.54, 2.61], "C7–Mo(s)": [2.21, 2.23, 2.43], "O9–Mo(s)": [1.98], "O10–Mo(s)": [2.08, 2.13]}, "own_bonds_Å": {"C1–C2": 1.47, "C2–O3": 1.38, "C2–C4": 1.42, "C4–C6": 1.49, "C6–C7": 1.42, "C6–O9": 1.37, "H8–O10": 1.23}, "bader_charge_e": -3.73, "bader_charges_e": {"C1": -0.92, "C2": 0.44, "O3": -1.1, "C4": -0.19, "C6": 0.47, "C7": -0.78, "O9": -1.05, "O10": -1.11}, "work_function_eV": {"clean": 4.27, "with_it": 4.58}, "d_band_centre_of_the_bonded_atoms_when_clean_eV": -0.16, "largest_move_of_a_slab_atom_Å": 0.31, "wavenumbers_cm-1": "1463i 153 185 238 252 301 309 320 362 390 423 440 462 493 533 557 588 612 652 699 830 910 1045 1079 1143 1183 1222 1273 1338 3049", "structure_Å": "C1 0.00 0.00 0.47; C2 1.03 -0.71 1.23; O3 0.83 -2.07 1.33; C4 2.13 -0.12 1.91; H5 2.62 -0.66 2.73; C6 2.37 1.33 1.68; C7 3.63 1.70 1.16; H8 4.87 0.81 1.28; O9 1.29 2.14 1.89; O10 5.82 0.05 1.14; Mo(s) 0.86 -0.18 -1.51; Mo(s) -1.79 0.34 -0.63; Mo(s) -0.90 -2.12 0.05; Mo(s) 0.20 2.20 0.24; Mo(s) 3.41 -0.47 0.10; Mo(s) 1.75 -2.66 -0.58; Mo(s) 2.59 1.82 -0.80; Mo(s) 4.27 3.54 0.10; Mo(s) 5.89 -1.12 -0.64; Mo(s) 7.41 0.89 0.09"}}, "run_times": ["a search for a fragment's poses with the learned potential PET-MAD (93 atoms): 896 s on 16 vCPUs (Intel Xeon).", "a search for a step's saddles with the learned potential PET-MAD (94 atoms): 939 s on 16 vCPUs (AMD EPYC).", "rev-vdW-DF2 search for a saddle and its ends in our DFT code, with the learned potential PET-MAD choosing the steps (94 atoms): 1,862 s on 16 vCPUs (Intel Xeon).", "rev-vdW-DF2 relaxation of a slab in our DFT code (84 atoms): 71 s on 16 vCPUs (Intel Xeon).", "rev-vdW-DF2 single point on a slab in our DFT code, with a search for lower electronic states, 3 runs (84 to 94 atoms): 55 to 1,236 s each on 16 vCPUs (AMD EPYC, Intel Xeon).", "r²SCAN+rVV10 single point on a slab in our DFT code, with a search for lower electronic states, 2 runs (84 to 94 atoms): 183 to 269 s each on 16 vCPUs (AMD EPYC).", "optB88-vdW single point on a slab in our DFT code, with a search for lower electronic states, 2 runs (84 to 94 atoms): 81 to 149 s each on 16 vCPUs (Intel Xeon).", "RPBE single point on a slab in our DFT code, with a search for lower electronic states, 2 runs (84 to 94 atoms): 79 to 168 s each on 16 vCPUs (AMD EPYC, Intel Xeon).", "searches for saddles and their ends with a learned potential, and not DFT (94 atoms): 18 s on one shared H100.", "rev-vdW-DF2 force constants of an adsorbate by finite differences in our DFT code, 2 runs (94 atoms): 726 to 1,194 s each on 16 vCPUs (AMD EPYC)."]}